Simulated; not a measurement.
{"formula": "EuAg4In8", "space_group": "I4/mmm", "property": "optical response and colour of a metal", "method": {"name": "r²SCAN", "program": "dft", "known_error": "In our tests on 21 metals, its reflectance near 633 nm missed the measured one by 4 percentage points in the median, but by 19 to 28 in copper, TiN and AuAl₂, and in an earlier test by 38 in VN."}, "notes": ["The spectrum is that of independent particles, without local fields or spin–orbit coupling. The free electrons' damping isn't calculated, but taken as 0.1 eV. The transitions between bands are smeared by 0.1 eV, and their lifetimes, which would smooth peaks and dips, are left out.", "A reflectance is a flat surface's at normal incidence, and the colour is that of its mirror reflection in daylight. They and ε are means over polarisations. The film is free-standing and has that mean ε, and the sunlight is AM1.5G. The sphere is far smaller than the wavelength, and a value for a range is a mean over photon energy.", "r²SCAN puts the filled d bands of Ag too high, so any transitions from them begin too low, in a true metal by some tenths of an eV. These are the figures of the magnetic order that is given, and can change much with that order. The plasma energy and colour can be far off if the moments are false. r²SCAN misplaces the f levels of Eu, so the transitions from or to them are unreliable.", "The lowest plasmon is taken as the first energy at which ε₁ rises through zero with an ε₂ under 2, or under 5 if that zero is sharp. The strongest peak of energy loss can lie far higher. Over 8 eV ε₁ often grazes zero, so the plasmon can be many eV wide, and another zero could have counted. Its energy hasn't been tested against measurement.", "The remaining notes are on the crystal's structure and ground state.", "r²SCAN puts Eu's filled 4f levels too high, which narrows the gap of a compound of divalent Eu or closes it, and its volume can be 5% too small.", "r²SCAN can choose the wrong magnetic order in a metal."], "caution": "The crystal's structure or ground state is in some doubt; see the notes after the results.", "values": {"unscreened_plasma_energy_of_free_electrons_eV": 4.69, "polarisation_of_plasmon_and_onset": "none, as they are those of the mean ε", "lowest_plasmon_eV": 11.02, "interband_onset_eV": null, "reflectance_percent": {"450 nm": 75, "550 nm": 75, "633 nm": 76, "650 nm": 77}, "permittivity_at_633_nm": {"ε1": -23, "ε2": 25}, "interband_ε2": {"0.5 eV": 97, "0.75 eV": 92, "1 eV": 80, "1.25 eV": 61, "1.5 eV": 42, "2 eV": 24, "3 eV": 10, "5 eV": 2.5}, "plasmonic_quality_−ε1/ε2_at_633_nm": 0.92, "colour_CIELAB": {"L*": 89, "a*": 1, "b*": 0, "C*": 1}, "sunlight_absorbed_by_an_opaque_piece_percent": 23, "daylight_through_a_10_nm_film_percent": 16, "width_of_hyperbolic_range_eV": 0.0, "absorption_of_a_small_sphere_in_water_um2_per_um3": {"400 to 700 nm": 9.3, "700 to 1350 nm": 2.2}, "mean_interband_ε2_from_800_to_2500_nm": 74}, "structure": {"cell": {"a": 10.027, "c": 5.876}, "sites": [["Eu", "2a", 0, 0, 0], ["Ag", "8f", 0.25, 0.25, 0.25], ["In", "8i", 0.3459, 0, 0], ["In", "8j", 0.2846, 0.5, 0]], "relaxed_in": "r²SCAN", "starting_structure": "a measured one from the Crystallography Open Database"}, "ground_state": {"method": "r²SCAN", "program": "dft", "energy_above_hull_meV_per_atom": 27, "magnetic_order": "antiferromagnetic"}, "notes_on_the_results": {"notes": ["With the transitions between bands, the lowest plasmon lies at 11.02 eV, where the mean ε₁ rises through zero and ε₂, with the free electrons' part, is 0.68.", "The mean ε₂ of the transitions between bands is already over 1 at 0.3 eV, the lowest energy that is looked at, so no onset is given. A clear window, in which it stays under 1 just above the plasmon, is looked for only where the plasmon lies under 5 eV.", "The absorption of a small sphere of it in water has no strong, clear peak between 0.5 and 5 eV, but rises to 186 μm² per μm³ by 5 eV. The sphere's plasmon needs ε₁ near −3.5 and a small ε₂.", "The remaining notes are on the crystal's structure and ground state.", "Its volume ends 7% larger than in the measured structure from which it began, which is beyond the usual error."]}, "run_times": {"this_property": ["r²SCAN single point with independent-particle optics (26 atoms, 160 k-points, 189 empty bands, spin-polarised): 3.0 h on 16 vCPUs (AMD EPYC)."]}}